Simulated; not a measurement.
{"defect": "a vacancy of O", "passivant": "N", "place": "0.3 Å into the amorphous Si₄O₅N₂ from interface 1, Si(001) under Si₄O₅N₂", "stack": "Si₄O₅N₂ on Si(001)", "series": ["the passivants of one O vacancy (at O224, a vacancy of O) in a stack of Si₄O₅N₂ on Si(001), by the passivant"], "model": "The clean cell has 236 atoms and is 11.5 × 11.5 Å in the plane. It repeats 18 Å of Si and 11 Å of amorphous Si₄O₅N₂, with no vacuum. In the plane the Si has r²SCAN's lattice constant (a = 5.444 Å). The film is one small, fully bonded network of about 2.4 g/cm³, which stands in for the glass. The channel's atoms with one, two and three bonds to O or N number 4, 4 and 1 at interface 1, and 4, 5 and 3 at interface 2. The cell is one of 48 networks that were annealed by switching bonds under a model of springs, with six H atoms on chosen sorts of site. The learned potential PET-MAD relaxed the lowest, and r²SCAN chose among eight for a low energy, a clean gap, a small field in the channel and a usual density. The cell was aged until 47 anneals and pushes with PET-MAD proposed nothing that r²SCAN put 0.01 eV lower. r²SCAN then relaxed its atoms and its period. A real interface has many local structures, and this is only one.", "method": "Plane-wave PAW DFT in our DFT code, with waves that fade out about a cutoff of 510 eV and end at 561, the one k-point (¼, ¼, ¼) and 0.01 eV of Gaussian smearing. The meta-GGA r²SCAN and the screened hybrid HSE06 each relaxed all the atoms, at a fixed lattice. The learned potential PET-MAD, which knows no charge, relaxed 46 starts of the bare defect and 48 with the passivant, and proposed their forms. Rough neutral single points, and then the relaxed states' orbitals, suggested which charges could be stable with the Fermi level between about -1.6 and 2.7 eV on HSE06's scale below. No charge past ±4 was tried, nor past ±2 in a cell that differs from the clean one only by an O atom or an added H. This case is an exception, as its search went on to +5. r²SCAN relaxed the likeliest forms, and any that were built by rule, with the charge +2, +1 or 0 when bare and +5, +1, 0 or −1 with the passivant. In each charge that the bare defect or the passivated one held, it also relaxed any new form among the lowest two that another learned potential found from those forms and 32 or more distortions. For the bare and the passivated defect that search had two rounds, whose starts and forms are counted together, repeats included. The second had more and other distortions, and handed up to twice as many forms to r²SCAN. There were also starts with the guest bonded to nearby O atoms, as nitrite, sulfite or selenite, and with any H of its own as a proton beside it. HSE06 relaxed the lowest of them, and further starts. Each charge's lowest state was then solved again with a free spin and a search for lower electronic states. A charge counts only if it stays at the defect, and its periodic images are removed by this study's own solution of Komsa and Pasquarello's model for layered dielectrics. The single points are only of the charges that HSE06 holds. So small a cell can't show a shallow level. A layer's band edges are calculated apart, in the same functional on a k-mesh, and lined up by the potential at its inner atoms. They are the bulk material's, and lack a thin layer's confinement, though a monolayer's are those of the lone sheet. A crystal's have r²SCAN's shift from spin–orbit coupling, which nothing else has, and a glass's lie in the tails of its bands. No energy has vibrations or temperature.", "known_errors": "Against 10 measured activation energies of H₂'s reaction with dangling bonds and of the H's loss, with zero-point terms, HSE06 was 0.35 eV off on average (16% of their size). That missed our marks, but beat predicting no change between like cases. The others' mean misses were: HISS 0.36 eV (17%), r²SCAN 0.39 eV (18%). At the Si and Ge of a channel, its barriers counted from H₂ in the gas were on average 0.33 eV too low (21%), and its energies to free an H atom 0.48 eV too high (18%). Some of the measured barriers count from H₂ dissolved in the oxide, which could move that first error by 0.1 eV (6%) either way. Those are all in Si, SiGe, SiC or SiO₂, and no other material's, passivant's or step's energy was checked. r²SCAN's anharmonic X–H stretches were on average 2.6% from 12 measured ones, some of them on free surfaces. That failed our check, as it did no better between like cases than predicting no change. Against 10 measured levels of dangling bonds at Si and SiC under SiO₂, HSE06 was 0.58 eV off on average (28% of the gap). That failed our check, as it did no better between like cases than predicting no change. On Si its +1/0 levels were on average 0.31 eV too low (28%), and its 0/−1 levels 0.13 eV too high (12%). On SiC those of a C adatom over a second-layer C, which may not be the measured centre, were 2.01 eV too high (62%). Against 46 measured levels of main-group defects in bulk crystals, placed in the middle of such stacks' channels, HSE06 gave a value for 43, and was 0.13 eV off on average (7% of the gap). That missed our marks, but beat predicting no change between like cases. Against 24 measured levels of transition metals placed likewise, HSE06 was 0.18 eV off on average (13% of the gap). That passed our check. Against 9 measured levels in insulators, which are less surely assigned, HSE06 gave a value for 7, and was 0.54 eV off on average (8% of the insulator's calculated gap), mostly too low. That missed our marks, but beat predicting no change between like cases. Against 36 measured valence offsets at insulators, HSE06 was 0.73 eV off on average (36% of their size), mostly too low. That missed our marks, but beat predicting no change between like cases. HSE06's isotropic hyperfine couplings were a median of 22% from 9 measured ones. That missed our marks, but beat predicting no change between like cases. A 4×4 k-mesh moved r²SCAN's formation energies of seven defects by up to 0.03 eV (about 1%) in a stack on Si that is 12 Å wide, and a Si vacancy's by 0.18 eV (about 5%) in one of 11 Å. The search for forms had one round unless the method says two, and it can miss a lower one, above all in a glass. After one round, a harder search put some charge over 0.1 eV lower in r²SCAN in 18 of 70 random defects, by 0.55 eV on average (19% of those formation energies) and up to 1.3. After two, a third round did so in 8 of 50 others, by 0.47 eV on average (23% of those formation energies) and up to 1.0. A state with fewer than two unpaired electrons had our DFT code's light search for lower electronic states, and its standard one lowered none of 180 such states. In 139 defects, VASP's r²SCAN levels on the same structures differed by 0.02 eV on average (0.8% of the first layer's HSE06 gap). In 73 cases drawn at random, a wider search from another seed found a passivated form over 0.1 eV lower in r²SCAN for 21, by up to 3.44 eV (74% of its binding energy). In 69 cases, VASP's r²SCAN binding energy on the same structures differed by 0.03 eV on average (0.5%).", "notes": ["Bare: Other charges were tried only in r²SCAN, which gave none that HSE06 took up. This cell can't show a shallow level.", "Bare: The defect may have further levels in its own layer's wider gap, since a charge whose orbital lies in the bands of Si can't be kept on it here.", "With the passivant: The starts as nitrite, in charge +5, lay too high to count or didn't keep that charge at the defect, in HSE06 too.", "With the passivant: The defect may have further levels in its own layer's wider gap, since a charge whose orbital lies in the bands of Si can't be kept on it here."], "conventions": "Edges, levels and orbitals count from each functional's own valence edge of Si, where that layer comes nearest to the bare defect. A built-in field makes that edge vary with depth, which moves any energy that changes the charge. A binding energy is what it takes to remove the passivant, and a reaction energy is negative where passivation gives energy off. An energy at an edge or at mid-gap has the Fermi level there in Si, and each defect in its lowest held charge. Atoms keep their numbers in the clean stack, added ones follow those, and z runs across the layers. Each near atom is at its periodic image nearest the defect, so a bond may cross the cell's edge. An IAO charge is an atom's charge in our DFT code's intrinsic atomic orbitals.", "band_edges_eV": {"HSE06": {"Si": {"valence": 0.0, "conduction": 1.13}, "amorphous Si₄O₅N₂": {"valence": -2.48, "conduction": 3.52}}, "HISS": {"Si": {"valence": 0.0, "conduction": 1.41}, "amorphous Si₄O₅N₂": {"valence": -2.81, "conduction": 4.05}}, "TASK": {"Si": {"valence": 0.0, "conduction": 1.0}, "amorphous Si₄O₅N₂": {"valence": -2.36, "conduction": 4.26}}, "r²SCAN": {"Si": {"valence": 0.0, "conduction": 0.76}, "amorphous Si₄O₅N₂": {"valence": -2.09, "conduction": 2.95}}, "G₀W₀ from HSE06, in the bulk crystal, on HSE06's scale, with no like correction to the defect's levels": {"known_error": "G₀W₀'s edges aren't shown to be better than the hybrids'. It has no vertex terms or vibrations, its gap of Si is 1.41 eV, or 26% over the 1.12 measured at room temperature, and a start from r²SCAN made seven crystals' gaps 6 to 15% narrower.", "Si": {"valence": -0.55, "conduction": 0.86}}}, "binding_energy_eV": {"against a free N atom": {"with both in charge 0": {"HSE06": 4.85, "HISS": 4.83, "r²SCAN": 5.02}, "at the valence edge": {"HSE06": 5.16, "HISS": 5.36, "r²SCAN": 5.03}, "at mid-gap": {"HSE06": 5.25, "HISS": 5.21, "r²SCAN": 5.41}, "at the conduction edge": {"HSE06": 5.81, "HISS": 5.91, "r²SCAN": 5.79}}}, "reaction_energy_at_mid-gap_eV": {"exchanging atoms with N₂ molecules": {"HSE06": -0.35, "HISS": -0.52, "r²SCAN": -0.62}, "from NH₃, giving off 3/2 H₂": {"HSE06": 0.77, "HISS": 0.71, "r²SCAN": 0.37}}, "effect on the gap of Si": {"bare, it is neutral across the gap; with the passivant, it has a deep level in the gap": ["HSE06", "HISS", "r²SCAN"], "bare, it is neutral across the gap; with the passivant, it has the charge −1 across the gap, as a fixed charge or an ionised acceptor": ["TASK"]}, "lowest_held_charges_as_the_Fermi_level_rises_through_that_gap": {"bare": {"HSE06": ["0"], "HISS": ["0"], "TASK": ["0"], "r²SCAN": ["0"]}, "passivated": {"HSE06": ["+1", "−1"], "HISS": ["+1", "−1"], "TASK": ["−1"], "r²SCAN": ["+1", "−1"]}}, "charge_transition_levels_eV": {"bare": "No deep level was found.", "passivated": {"+1/0, which are never the lowest together in HSE06": {"HSE06": 0.32, "HISS": 0.53, "TASK": -0.08, "r²SCAN": 0.01}, "+1/−1": {"HSE06": 0.24, "HISS": 0.43, "TASK": -0.1, "r²SCAN": 0.0}, "0/−1, which are never the lowest together in HSE06": {"HSE06": 0.16, "HISS": 0.32, "TASK": -0.11, "r²SCAN": 0.0}}}, "agreement_of_the_functionals": {"spread_of_the_binding_energy_at_mid-gap": "0.20 eV, or 4% of HSE06's binding energy", "all_give_the_reaction_with_the_elements_one_sign": true}, "bare_at_mid-gap_in_HSE06": [{"charge": "0", "net_spin_moment_mu_B": 0, "atoms": [{"atom": "Si169", "bonds_angstrom": {"O223": 1.653, "O206": 1.688, "N129": 1.821, "Si110": 2.52}, "bond_angles_degrees": [97.5, 97.8, 100.4, 113.4, 116.9, 130.8], "iao_charge": 1.37, "iao_charge_in_the_clean_stack": 1.75}, {"atom": "Si110", "bonds_angstrom": {"Si101": 2.378, "Si102": 2.41, "Si169": 2.52, "Si109": 2.568}, "bond_angles_degrees": [98.8, 100.9, 103.8, 109.2, 120.0, 121.4], "iao_charge": -0.11, "iao_charge_in_the_clean_stack": 0.55}], "distances_across_the_defect_angstrom": {"Si169–Si110": 2.52}, "new_bonds_angstrom": {"Si110–Si169": 2.52}, "largest_move_of_a_host_atom_angstrom": {"within 5 Å": 0.32, "beyond": 0.16}, "included_correction_for_periodic_images_eV": 0.0}], "passivated_in_HSE06": [{"charge": "+1", "net_spin_moment_mu_B": 0, "atoms": [{"atom": "N237", "bonds_angstrom": {"Si110": 1.589, "Si169": 1.652}, "bond_angles_degrees": [143.3], "iao_charge": -1.05}, {"atom": "Si109", "bonds_angstrom": {"O222": 1.617, "H119": 1.659, "Si105": 2.361, "Si100": 2.389}, "bond_angles_degrees": [94.6, 98.8, 99.4, 111.0, 116.9, 126.9], "iao_charge": 0.79, "iao_charge_in_the_clean_stack": 0.55}, {"atom": "Si110", "bonds_angstrom": {"N237": 1.589, "Si101": 2.3, "Si102": 2.342}, "bond_angles_degrees": [108.8, 121.8, 127.9], "iao_charge": 0.69, "iao_charge_in_the_clean_stack": 0.55}], "new_bonds_angstrom": {"Si109–H119": 1.66, "Si110–N237": 1.59, "Si169–N237": 1.65}, "broken_bonds_angstrom": {"Si109–Si110": 4.26}, "largest_move_of_a_host_atom_angstrom": {"within 5 Å": 0.76, "beyond": 1.02}, "included_correction_for_periodic_images_eV": 0.03}, {"charge": "0", "net_spin_moment_mu_B": 1, "atoms": [{"atom": "N237", "bonds_angstrom": {"Si110": 1.66, "Si169": 1.675}, "bond_angles_degrees": [146.0], "iao_charge": -0.92}], "new_bonds_angstrom": {"Si110–N237": 1.66, "Si169–N237": 1.67}, "largest_move_of_a_host_atom_angstrom": {"within 5 Å": 0.08, "beyond": 0.04}, "hirshfeld_spins": {"N237": 0.48, "Si102": 0.11}, "hyperfine_couplings_MHz": [{"atom": "Si102", "isotope": "Si-29", "isotropic": -56.5, "principal_values": [-95.3, -37.6, -36.7]}, {"atom": "N237", "isotope": "N-14", "isotropic": 19.5, "principal_values": [-8.1, -6.5, 73.1]}, {"atom": "Si110", "isotope": "Si-29", "isotropic": 48.5, "principal_values": [43.0, 49.8, 52.7]}, {"atom": "Si101", "isotope": "Si-29", "isotropic": -28.7, "principal_values": [-49.4, -19.1, -17.5]}], "localised_orbitals": [{"eV": 0.43, "spin": "down", "filling": 0.0, "share_on_the_near_atoms": 0.78, "largest_shares": {"N237": 0.42, "Si102": 0.11, "Si110": 0.07}}], "included_correction_for_periodic_images_eV": 0.0}, {"charge": "−1", "net_spin_moment_mu_B": 0, "atoms": [{"atom": "N237", "bonds_angstrom": {"Si169": 1.616, "Si110": 1.633}, "bond_angles_degrees": [140.6], "iao_charge": -1.18}], "new_bonds_angstrom": {"Si110–N237": 1.63, "Si169–N237": 1.62}, "largest_move_of_a_host_atom_angstrom": {"within 5 Å": 0.13, "beyond": 0.17}, "included_correction_for_periodic_images_eV": 0.1, "near_atoms_angstrom": {"N237": [-0.19, 0.0, 0.08], "Si110": [0.17, -1.04, -1.12], "Si169": [0.29, 0.42, 1.56], "O223": [1.93, 0.72, 1.61], "O206": [-0.15, -0.85, 2.64], "N129": [-0.29, 2.07, 2.03], "Si101": [-1.61, -0.65, -2.58], "Si102": [2.23, -0.54, -2.23], "N131": [-3.35, -0.34, 0.31], "O231": [-1.94, -2.51, 1.39], "Si176": [-1.05, -2.23, 2.72], "Si109": [0.21, -3.57, -1.03], "Si118": [0.34, 3.54, 1.3], "Si160": [2.92, 1.98, 1.51], "Si112": [0.25, 3.74, -1.04], "Si116": [-3.55, -0.91, -1.33], "O203": [-2.67, 1.08, 2.65]}}], "higher_forms_with_the_passivant": {"charge +1": {"HSE06": [{"eV_higher": 0.3, "net_spin_moment_mu_B": 0, "new_bonds_angstrom": {"Si101–N237": 1.82, "Si110–N237": 1.74, "Si169–N237": 1.79}}], "r²SCAN": [{"eV_higher": 0.32, "net_spin_moment_mu_B": 0, "new_bonds_angstrom": {"Si101–N237": 1.82, "Si110–N237": 1.75, "Si169–N237": 1.79}, "broken_bonds_angstrom": {"Si92–Si101": 2.64}}, {"eV_higher": 0.52, "net_spin_moment_mu_B": 0, "new_bonds_angstrom": {"Si102–N237": 1.85, "Si110–N237": 1.73, "Si169–N237": 1.79}, "broken_bonds_angstrom": {"Si95–Si102": 2.73}}, {"eV_higher": 1.08, "net_spin_moment_mu_B": 0, "new_bonds_angstrom": {"Si92–Si116": 2.34, "Si101–N131": 1.77, "Si101–N237": 1.77, "Si110–N237": 1.73, "Si169–N237": 1.77}, "broken_bonds_angstrom": {"Si91–Si101": 2.65, "Si92–Si101": 3.85, "Si101–Si110": 2.83, "Si116–N131": 2.84}}]}, "charge 0": {"HSE06": [{"eV_higher": 0.09, "net_spin_moment_mu_B": 1, "new_bonds_angstrom": {"Si109–N237": 1.64, "Si110–Si169": 2.43, "Si110–N237": 1.66}, "broken_bonds_angstrom": {"Si109–Si110": 3.24}}], "r²SCAN": [{"eV_higher": 0.47, "net_spin_moment_mu_B": 1, "new_bonds_angstrom": {"Si101–N237": 1.87, "Si110–N237": 1.77, "Si169–N237": 1.74}}, {"eV_higher": 0.65, "net_spin_moment_mu_B": 1, "new_bonds_angstrom": {"Si102–N237": 1.88, "Si110–N237": 1.74, "Si169–N237": 1.74}, "broken_bonds_angstrom": {"Si95–Si102": 2.7}}]}, "charge −1": {"HSE06": [{"eV_higher": 0.23, "net_spin_moment_mu_B": 0, "new_bonds_angstrom": {"Si109–N237": 1.62, "Si110–Si169": 2.42, "Si110–N237": 1.64}, "broken_bonds_angstrom": {"Si109–Si110": 3.13}}], "r²SCAN": [{"eV_higher": 0.17, "net_spin_moment_mu_B": 0, "new_bonds_angstrom": {"Si109–N237": 1.63, "Si110–Si169": 2.42, "Si110–N237": 1.65}, "broken_bonds_angstrom": {"Si109–Si110": 3.13}}]}}, "charges_tried_and_not_held_with_the_passivant": {"HSE06": {"+5": "a hole lay in the stack's own filled states, wholly or in part", "+3": "the charge or a change of bonds went elsewhere in the stack"}, "r²SCAN": {"+5": "a hole lay in the stack's own filled states, wholly or in part"}}, "run_times": ["r²SCAN relaxation in our DFT code, 9 runs (235 to 236 atoms): 60 to 543 s each on 16 vCPUs (AMD EPYC, AMD EPYC 9755, Intel Xeon).", "search of the defect's forms with the learned potential PET-MAD, 4 runs (235 to 236 atoms): 175 to 405 s each on 16 vCPUs (Intel Xeon).", "r²SCAN single point with a search for lower states in our DFT code, 2 runs (235 to 236 atoms): 93 to 193 s each on 16 vCPUs (AMD EPYC, Intel Xeon).", "r²SCAN rough single points on the proposed forms in our DFT code, 5 runs (235 to 236 atoms): 35 to 127 s each on 16 vCPUs (AMD EPYC, AMD EPYC 9755, Intel Xeon, Intel Xeon 6975P-C).", "relaxations with a learned potential, and not DFT, 8 runs (235 to 236 atoms): 3 to 9 s each on one shared H100.", "HSE06 relaxation in our DFT code, 2 runs (235 to 236 atoms): 245 to 352 s each on 16 vCPUs (AMD EPYC, Intel Xeon).", "HSE06 single point with a search for lower states in our DFT code (236 atoms): 29 s on one H200.", "HSE06 single point with a search for lower states in our DFT code (235 atoms): 1,079 s on 32 vCPUs (AMD EPYC 9755).", "r²SCAN relaxation in our DFT code, 24 runs (236 atoms): 11 to 27 s each on one H100.", "r²SCAN single point with a search for lower states in our DFT code, 4 runs (236 atoms): 10 to 22 s each on one H100.", "HSE06 relaxation in our DFT code, 10 runs (236 atoms): 15 to 36 s each on one H100.", "HSE06 single point with a search for lower states in our DFT code, 4 runs (236 atoms): 29 to 42 s each on one H100.", "HISS single point with a search for lower states in our DFT code (235 atoms): 490 s on 32 vCPUs (AMD EPYC).", "HISS single point with a search for lower states in our DFT code (236 atoms): 48 s on one H200.", "TASK single point with a search for lower states in our DFT code, 2 runs (235 to 236 atoms): 90 to 304 s each on 16 vCPUs (AMD EPYC, AMD EPYC 9755).", "HISS single point with a search for lower states in our DFT code, 3 runs (236 atoms): 45 to 63 s each on one H100.", "TASK single point with a search for lower states in our DFT code, 3 runs (236 atoms): 11 to 14 s each on one H100."]}